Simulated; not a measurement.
{"formula": "Au7In2SnSb2", "space_group": "C2/m", "property": "relaxed structure and formation energy", "method": {"name": "r²SCAN", "program": "dft", "known_error": "On alloys and other crystals with few anions or none in our tests, it missed measured formation enthalpies by 0.05 eV per atom and volumes by 1.5% on average. Its competing phases and elements may have used any of our builds. Put on one zero, their energies agreed within 0.13 meV per atom in nine of ten, but about one magnetic run in fifty ended in another state."}, "notes": ["A learned potential took the relaxation's first steps, and DFT finished it. No distortion of lower symmetry was looked for, except any that an order of spins or orbitals brings, so the crystal may be unstable against one.", "The values with spin–orbit coupling rest on a further run, with no atom moved. All the others leave it out.", "The hull is built from a list of measured and predicted phases of these elements, in the same method. Most of those were relaxed by a learned potential and then loosely by DFT, which in a few left the potential's cell as it was.", "In our tests the cohesive energies of 22 transition metals missed by 0.4 eV per atom on average, and a compound carries its elements' errors in proportion.", "The states at the Fermi level are averaged over about 0.1 eV.", "A label such as Au1 counts that element's sites, in the structure's order.", "Our list of phases has no other structure of this formula, so none was compared.", "r²SCAN puts grey tin, the reference for Sn, about 0.1 eV per atom too far below white tin, the metal (against the real difference in Mehl et al., arXiv:2010.07168). So a metal's formation energy can be about 0.1 eV too high for each Sn atom, as our fit to measured intermetallics also finds, with a wide scatter. That changes its energy above the hull only where elemental Sn is a competing phase."], "values": {"formation_energy_eV_per_atom": -0.031, "energy_above_hull_meV_per_atom": 104, "cohesive_energy_eV_per_atom": 3.12, "band_gap_eV": 0.0, "states_at_fermi_level_per_eV_per_atom": 0.31, "unenhanced_sommerfeld_coefficient_mJ_per_K2_per_mol_of_atoms": 0.74, "density_g_per_cm3": 11.93, "volume_Å3_per_atom": 22.86, "magnetic_order": "none", "formation_energy_with_spin_orbit_eV_per_atom": -0.029, "band_gap_with_spin_orbit_eV": 0.0, "states_at_fermi_level_with_spin_orbit_per_eV_per_atom": 0.32, "dimensions_of_bonding": 3, "is_polar": false, "nearest_neighbours_Å": {"Au–In": 2.66, "Au–Sb": 2.81, "Au–Sn": 2.81}, "neighbours": {"Au1": "4 Sn (2 at 2.81 and 2 at 3.04 Å) and 8 Au (4 at 3.06 and 4 at 3.08 Å) [cuboctahedron]", "Au2": "1 In at 2.66 Å, 5 Sb at 2.81 to 3.07 Å and 1 Au at 2.93 Å", "Au3": "2 In at 2.79 Å, 6 Au at 2.81 to 3.08 Å and 2 Sn at 3.06 and 3.08 Å", "In": "5 Au (1 at 2.66 and 4 at 2.79 Å)", "Sn": "12 Au at 2.81 to 3.08 Å [cuboctahedron]", "Sb": "5 Au at 2.81 to 3.07 Å and 1 Sb at 2.95 Å"}, "shortest_distances_of_other_pairs_Å": {"In–Sb": 3.88}, "lowest_mixture_of_other_formulas": [{"formula": "Au2InSb", "space_group": "P-6m2", "share_of_atoms": 0.333, "formation_energy_eV_per_atom": -0.167, "structure_is_by_analogy": true}, {"formula": "Au2InSn", "space_group": "P2_1/m", "share_of_atoms": 0.333, "formation_energy_eV_per_atom": -0.214, "structure_is_from": "Alexandria"}, {"formula": "Au", "share_of_atoms": 0.208}, {"formula": "AuSb2", "space_group": "Pa-3", "share_of_atoms": 0.125, "formation_energy_eV_per_atom": -0.059, "structure_is_from": "the Materials Project"}], "energy_above_that_mixture_meV_per_atom": 104}, "structure": {"cell": {"a": 6.075, "b": 5.618, "c": 16.135, "beta": 94.81}, "sites": [["Au", "2a", 0, 0, 0], ["Au", "4i", 0.111, 0, 0.423], ["Au", "8j", 0.2144, 0.2497, 0.8588], ["In", "4i", 0.0622, 0, 0.2577], ["Sn", "2b", 0, 0.5, 0], ["Sb", "4i", 0.3828, 0, 0.5763]], "relaxed_in": "r²SCAN", "before_relaxation": {"source": "a calculated one from the Alexandria database", "space_group": "C2/m", "cell": {"a": 5.948, "b": 5.746, "c": 16.426, "beta": 92.43}, "sites": [["Au", "2a", 0, 0, 0], ["Au", "4i", 0.1299, 0, 0.4245], ["Au", "8j", 0.2135, 0.2488, 0.8571], ["In", "4i", 0.053, 0, 0.2614], ["Sn", "2b", 0, 0.5, 0], ["Sb", "4i", 0.3724, 0, 0.5786]]}}, "notes_on_the_results": {"notes": ["The formation energy is relative to fcc Au, tetragonal In, grey Sn and rhombohedral Sb.", "No lower state came from starting with parallel spins."]}, "run_times": {"relaxation_and_ground_state": ["The learned potential PET-MAD, first guess at the structure, which DFT may not use (12 atoms): 16 s on 4 vCPUs (AMD EPYC).", "r²SCAN single point, 2 runs (12 atoms): 9 s (120 k-points, light settings) and 23 s (32 k-points, spin-polarised) on 4 vCPUs.", "r²SCAN single point, 3 runs (12 atoms): from 8 s (120 k-points, spin-polarised, light settings) to 18 s (384 k-points) on 16 vCPUs (Intel Xeon), summing to 35 s.", "r²SCAN relaxation, 2 runs (12 atoms): 31 s (192 k-points, 9 steps) and 38 s (384 k-points, 6 steps) on 16 vCPUs (Intel Xeon).", "r²SCAN single point with band energies (12 atoms, 192 k-points, bands at 229 k-points): 31 s on 16 vCPUs (Intel Xeon).", "r²SCAN single point with density of states (12 atoms, 98 k-points, 784-point k-mesh for the density of states): 17 s on 16 vCPUs (Intel Xeon).", "r²SCAN+SOC single point with density of states (12 atoms, 98 k-points, 784-point k-mesh for the density of states): 75 s on 16 vCPUs (Intel Xeon).", "Together these used 64 vCPU-minutes."]}}